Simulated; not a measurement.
{"formula": "Cs3Ac2NpTe6", "space_group": "C2/m", "property": "Bader charges", "method": {"name": "r²SCAN+rVV10, with Bader's analysis of the density", "program": "our DFT code", "known_error": "In our tests on over 100 crystals, our DFT code's and VASP's mean charges of an element differed by 0.01 e in the median, and by about 0.3 e at most, in perchlorates, where our DFT code's match a calculation with all the electrons."}, "notes": ["A Bader charge is not an oxidation state: in a salt it's usually smaller, and in an alloy it also counts how the atoms share the space.", "Our own script averages the atoms' charges, and gives any maximum of the density on a bond between two like atoms of a non-metal or metalloid to those atoms.", "The values leave out spin–orbit coupling.", "The remaining notes are on the crystal's structure and ground state.", "A partly filled 5f shell has several states in r²SCAN, and a calculation can end in one that is up to 0.1 eV per atom above the lowest, with another gap and another ranking of the magnetic orders.", "The ground state's moments on neptunium are the spins alone, without the orbital moments that spin–orbit coupling brings. The real moments on neptunium, and their order, may be quite different, or they may vanish.", "With moments on an open 5f shell, the gap in r²SCAN+rVV10 was typically one to two thirds of HSE06's in our tests, both without spin–orbit coupling, which may narrow them.", "With spin–orbit coupling a gap in r²SCAN+rVV10 is usually too narrow, so it needn't be nearer the real one than the gap without.", "r²SCAN+rVV10 can choose the wrong magnetic order, or give one to a crystal that really has none."], "caution": "The crystal's structure or ground state is in some doubt; see the notes after the results.", "structure": {"cell": {"a": 8.305, "b": 14.356, "c": 9.294, "beta": 107.25}, "sites": [["Cs", "2a", 0, 0, 0], ["Cs", "4g", 0, 0.3298, 0], ["Ac", "4h", 0, 0.1661, 0.5], ["Np", "2d", 0, 0.5, 0.5], ["Te", "4i", 0.2462, 0, 0.7026], ["Te", "8j", 0.228, 0.3395, 0.7011]], "relaxed_in": "r²SCAN+rVV10", "starting_structure": "a calculated one from the Alexandria database"}, "values": {"mean_charges_e": {"Cs": 0.76, "Ac": 1.92, "Np": 1.71, "Te": -1.31}, "mean_basin_volumes_Å3": {"Cs": 41.5, "Ac": 27.9, "Np": 24.7, "Te": 53.7}}, "ground_state": {"method": "r²SCAN+rVV10", "program": "our DFT code", "energy_above_hull_meV_per_atom": null, "magnetic_order": "ferromagnetic", "kind_of_order_is_decided_in_this_method": false}, "notes_on_the_results": {"notes": ["The remaining notes are on the crystal's structure and ground state.", "The magnetic order is undecided, since the lowest states are too close to rank with confidence. The spins lie 8.3 Å or more apart and hardly couple, so they would be paramagnetic at all but the lowest temperatures.", "The gap depends on the order: in r²SCAN+rVV10 and on the same k-points, another state, with opposed spins and no net moment, has a gap that is 0.12 eV wider.", "A run with spin–orbit coupling can settle in several states, so it was started both afresh and from the saved density of a run without the coupling. The start from the density gives the values with the coupling, since it ended 189 meV per Np atom below the fresh start, which had a gap of 0.80 eV. These starts can't rule out a still lower state. Each run that read the density was on our DFT code, and its time includes a repeat of the run that saved it."]}, "run_times": {"this_property": ["Our DFT code, r²SCAN+rVV10 single point with Bader charges (12 atoms, 96 k-points, spin-polarised): 2.6 min on 16 vCPUs (Intel Xeon)."]}}